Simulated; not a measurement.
{"formula": "CdCl2", "space_group": "R-3m", "property": "the optical frequencies, with the atoms that move in each", "method": {"name": "lattice dynamics at Γ, starting from the crystal as relaxed in revPBE", "program": "our DFT code", "run_in": "revPBE", "as_run": ["Our DFT code calculated the vibrations at Γ by perturbation theory in revPBE, for the relaxed crystal."], "in_general": "The harmonic frequencies at the zone centre of the primitive cell are calculated in the ground state's own method and magnetic order, for a metal or an insulator. They leave out the longitudinal shift, anharmonicity and the rest of the zone, so they can't show that a crystal is stable. Against 15 or more crystals' measurements, r²SCAN's and HSE06's highest frequency was typically 2 or 3% off, more if soft. Our DFT code gives the force constants, or VASP the forces on displaced atoms, from which our own scripts take them. The scripts impose the crystal's symmetry and the acoustic sum rule, and find the modes."}, "notes": ["Our DFT code calculated the vibrations at Γ by perturbation theory in revPBE, for the relaxed crystal."], "caution": "Some of these results are doubtful; see the notes after them.", "structure": {"cell": {"a": 3.966, "c": 23.817}, "sites": [["Cd", "3a", 0, 0, 0], ["Cl", "6c", 0, 0, 0.273]], "relaxed_in": "revPBE", "starting_structure": "a measured one from the Crystallography Open Database"}, "values": {"lowest_optical_vibration_at_Γ_in_cm⁻¹": 107, "highest_vibration_at_Γ_without_the_longitudinal_shift_in_cm⁻¹": 199}, "notes_on_the_results": {"notes": ["Optical vibrations at Γ in cm⁻¹, each with the element that has the largest share of its kinetic energy: 107 (×2, 100% Cl), 126 (×2, 61% Cl), 197 (100% Cl), 199 (61% Cl). In a polar crystal these are the transverse frequencies.", "Each element's frequency in cm⁻¹, if one of its atoms moved in every primitive cell, all in step, with the other atoms held, as a root mean square over sites and directions: Cd 96 and Cl 133. That leaves out the forces between an atom and its own copies, the nearest 4.0 Å away, so an atom that moved alone could be far faster. The root mean square of all the frequencies at Γ, with the three acoustic ones as zero, is 122 cm⁻¹."], "on_the_method": {"caveats": ["Its layers, chains or molecules are all but unbound in this functional, so its volume probably depends on where the relaxation stopped."]}}, "run_times": {"this_calculation": ["Our DFT code, revPBE DFPT Γ-point phonons with their ground state (3 atoms, 100 k-points): 12 s on 4 vCPUs (AMD EPYC)."]}}